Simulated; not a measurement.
{"formula": "Y2Ni3IrAs4", "space_group": "P-4m2", "property": "magnetic ground state among collinear orders", "method": {"name": "r²SCAN", "program": "dft", "known_error": "On metals of V to Ni other than oxides and halides in our tests, it told rightly whether a magnet has a net moment or is an antiferromagnet in 82 of 96, made strong magnets' net moments 14% too large on average, and gave moments to 13 of 22 that have no magnetic order. Its competing phases and elements may have used any of our builds. Put on one zero, their energies agreed within 0.13 meV per atom in nine of ten, but about one magnetic run in fifty ended in another state."}, "notes": ["The moments are spins alone, and a site's is that within a sphere whose radius is about 0.4 of its atom's shortest bond.", "A label such as Ni1 counts that element's sites, in the structure's order.", "The values with spin–orbit coupling rest on a further run, with no atom moved and the spins started along c. All the others leave it out.", "Plain r²SCAN's moments in the antiferromagnetic metals that we tested were about right where the measured ones are large, but 1 to 2 μB too high where those are about 2 μB or less. Plain r²SCAN also gives moments, small or large, to many metals that have no magnetic order."], "caution": "Some of these results are doubtful; see the notes after them.", "values": {"magnetic_order": "antiferromagnetic", "kind_of_order_is_decided_in_this_method": false, "net_moment_μB_per_formula_unit": 0.0, "site_moments_μB": {"Ni1": [0.24, -0.24], "Ir": [0.16, -0.16]}, "with_spin_orbit": {"sizes_of_spin_moments_μB": {"Ni": {"from": 0.0, "to": 0.27}, "Ir": 0.17}}, "without_it_on_the_same_k_points": {"sizes_of_spin_moments_μB": {"Ni": {"from": 0.0, "to": 0.27}, "Ir": 0.18}}, "list_of_orders": [{"order": "parallel spins (0.7 μB on Ni and 0.4 μB on Ir)", "energy_meV_per_magnetic_atom": 0}, {"order": "the ground state's order (spins opposed in none of the Ir–Ni1 pairs at 2.92 Å, none of the Ni1–Ni1 pairs at 4.13 Å and all at 9.58 Å)", "energy_meV_per_magnetic_atom": 3.6}, {"order": "spins opposed in half of the Ni1–Ni1 pairs at 4.13 Å and none at 9.58 Å (no moment on Ir)", "energy_meV_per_magnetic_atom": 14.9}]}, "structure": {"cell": {"a": 4.169, "c": 9.425}, "sites": [["Y", "2g", 0, 0.5, 0.2538], ["Ni", "1a", 0, 0, 0], ["Ni", "2g", 0, 0.5, 0.6171], ["Ir", "1b", 0.5, 0.5, 0], ["As", "1c", 0.5, 0.5, 0.5], ["As", "1d", 0, 0, 0.5], ["As", "2g", 0, 0.5, 0.8609]], "relaxed_in": "r²SCAN", "starting_structure": "a calculated one from the Alexandria database"}, "ground_state": {"method": "r²SCAN", "program": "dft", "energy_above_hull_meV_per_atom": 98}, "notes_on_the_results": {"notes": ["By their coarse meshes of k-points, the list's energies can be several meV off.", "The magnetic order is undecided, since the lowest states are too close to rank with confidence. One of them has a net moment of 0.5 μB per formula unit, and the values are for another. Spins are parallel out to 9.32 Å, and opposed in all of the Ir–Ir pairs at 9.42 Å and in all of the Ni1–Ni1 pairs at 9.42 Å. The spins form alternating (001) layers, 9.4 Å apart. DFT often gives a metal weak moments that the real one lacks, so this one's may not be real.", "This is the lowest state found from 11 collinear starts. The list's distances and energies, per magnetic atom, are from rougher runs with fewer k-points, on the structure relaxed from parallel spins. With the two compared states relaxed and with the full k-points, this state lies 0.4 meV per magnetic atom below parallel spins. The list leaves out further states, from +15.5 up. The atoms that count as magnetic here are 1/3 of the Ni and all of the Ir."]}}